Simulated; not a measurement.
{"formula": "Cd2SnAs4", "space_group": "Pnma", "property": "surface energy and band edges", "of": {"face": "(1 0 0)", "termination": "As, with Cd2SnAs at 0.24 Å beneath it as cut"}, "method": {"name": "r²SCAN+rVV10 on a slab, with HSE06 for the band edges that are marked so", "program": "dft", "known_error": "In our tests on ten faces, ionisation energies were on average 0.4 eV off in HSE06 and 0.8 in r²SCAN, and up to 1.1 and 1.7 too low (MgO), and seven faces' affinities 0.3 and 0.4 eV off on average, and up to 0.9 and 1.2; the surface energy is untested."}, "notes": ["The band edges given are the crystal's own.", "The surface stress is rough: in our test on one face of a metal, it went from 0.8 to 1.9 N/m with the mesh and the thickness.", "The cut breaks 4.0 Cd–As (2.69 Å) and 2.0 Sn–As (2.61 Å) bonds per nm², for the two new faces together.", "The slab is bare and stoichiometric. A learned potential (PET-OMat) chose its cut and starting positions, from which r²SCAN+rVV10 relaxed it, with its middle held. A reconstruction may have been missed.", "The values leave out spin–orbit coupling."], "caution": "Some of these results are doubtful; see the notes after them.", "values": {"surface_energy_J_per_m2": 0.59, "ionisation_energy_eV": 4.92, "electron_affinity_eV": 4.48, "ionisation_energy_hse06_eV": 4.98, "electron_affinity_hse06_eV": 4.26, "work_function_eV": 4.96, "gap_at_face_eV": 0.0, "tensile_surface_stress_averaged_over_directions_N_per_m": 0.5, "outer_atoms_move_out_from_slab_middle_A": {"As": -0.01}}, "structure": {"cell": {"a": 7.297, "b": 7.704, "c": 12.842}, "sites": [["Cd", "8d", 0.086, 0.0305, 0.1279], ["Sn", "4c", 0.4211, 0.25, 0.9152], ["As", "4c", 0.0731, 0.25, 0.961], ["As", "4c", 0.1136, 0.25, 0.4092], ["As", "8d", 0.0575, 0.523, 0.681]], "relaxed_in": "r²SCAN+rVV10", "starting_structure": "a guess, made by putting other elements into another crystal's structure, and relaxing or resizing it with learned potentials", "slab": {"atoms": 84, "thickness_A": 21.9, "surface_cell": {"a": 7.7, "b": 12.84, "gamma": 90.0}}}, "ground_state": {"method": "r²SCAN+rVV10", "program": "dft", "energy_above_hull_meV_per_atom": 15, "magnetic_order": "none"}, "notes_on_the_results": {"notes": ["The face has states of its own at the Fermi level. Moments or a larger reconstruction could open a gap and lower the energy.", "HSE06 was run on a mesh that is coarse for a slab with no gap, so its band edges are less sure.", "The remaining notes are on the crystal's structure and ground state.", "In r²SCAN+rVV10, a gap as narrow as this crystal's is often half the real one, or less."]}, "run_times": {"this_property": ["The learned potential PET-OMat, first guess at the structure, which DFT may not use (28 atoms): 10 s on 4 vCPUs (AMD EPYC).", "The learned potential PET-OMat, screening and relaxations of candidate slabs, 3 runs (at most 128 atoms): from 93 s (1 face) to 7.4 min (12 faces) on 16 vCPUs, summing to 11 min.", "r²SCAN+rVV10 relaxation in a fixed cell, 7 runs (cell with vacuum): from 44 s (28 atoms, 12 k-points, 5 steps) to 2.7 min (84 atoms, 15 k-points, 4 steps) on 16 vCPUs (AMD EPYC), summing to 12 min.", "r²SCAN+rVV10 single point, 12 runs: from 15 s (28 atoms, 48 k-points) to 2.5 min (84 atoms, 40 k-points, cell with vacuum) on 16 vCPUs, summing to 11 min.", "r²SCAN+rVV10 single point (28 atoms, 9 k-points, cell with vacuum): 25 s on 4 vCPUs (AMD EPYC).", "r²SCAN+rVV10 single point with band energies, 5 runs: from 12 s (28 atoms, 24 k-points, bands at 1 k-point) to 6.8 min (84 atoms, 40 k-points, bands at 14 k-points, cell with vacuum) on 16 vCPUs (AMD EPYC), summing to 12 min.", "HSE06 single point with band energies (28 atoms, 18 k-points, bands at 6 k-points): 54 s on 32 vCPUs (AMD EPYC).", "HSE06 single point, 3 runs (cell with vacuum): from 1.7 min (28 atoms, 9 k-points) to 13 min (56 atoms, 6 k-points) on 16 vCPUs (AMD EPYC), summing to 23 min.", "Together these used 19 vCPU-hours.", "These runs were for 3 cuts of its faces together."]}}